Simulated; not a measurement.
{"formula": "Rb2Au2UTe4", "space_group": "C2/m", "property": "orbital make-up of the electronic states", "method": {"name": "r²SCAN+rVV10, with Löwdin's projections of the states", "program": "our DFT code", "known_error": "In our tests on 61 crystals, our DFT code and VASP agreed within 0.05 eV on a centre and 1 point on a share nine times in ten, but another choice of orbitals often changes a share by 10 to 60% of itself, and typically moves a centre by 0.1 eV, or by 0.3 for an early metal's d and 0.7 for a metal's p."}, "notes": ["Our DFT code projects the states on free atoms' orbitals, made orthogonal by Löwdin's method, and our own script averages over energy, so counts and shares are approximate.", "A shell's centre is the mean energy of the middle 80% of its filled states, over all its element's atoms, and its marks are the means around their 10% and 90% points. Its count includes its share of the bonds, so a formally empty shell has one too.", "Energies are from the Fermi level, and states are counted down to −12 eV, or −17 for Rb 4p, U 6d, Te 5s and Te 5p. A shell may have gaps between its marks, so its centre is a mean and needn't be a level. Weight in a distant band can pull a mark far out, and the centre too.", "In reality the 5f states of U are much changed by spin–orbit coupling and by correlation, which are left out, so their figures are only a rough guide.", "Densities of states are of both spins, and are converged to about 5%, except beside narrow peaks and in dips. Those at the Fermi level are averaged over about 0.1 eV, so beside a steep edge they take in its tail.", "The empty d shell of Rb isn't projected on, though those of Ca, Sr and Ba are. So the other atoms' figures take in part of that weight, and can read up to about a fifth higher than they would beside one of those three.", "The rest of the states lies in shells that aren't named, such as most elements' outer s, or in no orbital, as between the atoms. Most metals' empty p shells aren't projected on, so their neighbours' counts and shares take in part of that weight.", "The d shell of U is wide enough to take in part of the neighbours' states, so its weight in the filled states and at the Fermi level can be too high.", "These states are calculated without spin–orbit coupling, which would split Au 5d, Rb 4p and Te 5p.", "The remaining notes are on the crystal's structure and ground state.", "A partly filled 5f shell has several states in r²SCAN, and a calculation can end in one that is up to 0.1 eV per atom above the lowest, with another gap and another ranking of the magnetic orders. In our tests, r²SCAN's volumes for metals with moments on uranium ran from 4% too small to 7% too large.", "DFT can miss strong correlation in the 5f bands of uranium, so the real states at the Fermi level may be quite different.", "r²SCAN+rVV10 can give a metal moments that are too large, or that the real one lacks, and can choose the wrong order."], "caution": "The crystal's structure or ground state is in some doubt; see the notes after the results.", "structure": {"cell": {"a": 17.645, "b": 4.586, "c": 8.152, "beta": 111.48}, "sites": [["Rb", "4i", 0.1413, 0, 0.5925], ["Au", "4i", 0.3676, 0, 0.7809], ["U", "2a", 0, 0, 0], ["Te", "4i", 0.1939, 0, 0.1506], ["Te", "4i", 0.4829, 0, 0.2434]], "relaxed_in": "r²SCAN+rVV10", "starting_structure": "a calculated one from the Alexandria database"}, "values": {"filled_shells": {"Rb 4p": {"electrons_per_atom": 6.0, "centre_eV": -11.63, "lower_mark_eV": -11.9, "upper_mark_eV": -11.2}, "Au 5d": {"electrons_per_atom": 9.7, "centre_eV": -4.35, "lower_mark_eV": -5.3, "upper_mark_eV": -2.4}, "U 6d": {"electrons_per_atom": 2.6, "centre_eV": null, "lower_mark_eV": null, "upper_mark_eV": -1.2}, "U 5f": {"electrons_per_atom": 3.0, "centre_eV": -0.77, "lower_mark_eV": -2.2, "upper_mark_eV": -0.2}, "Te 5s": {"electrons_per_atom": 1.8, "centre_eV": -11.13, "lower_mark_eV": -11.9, "upper_mark_eV": -7.9}, "Te 5p": {"electrons_per_atom": 4.6, "centre_eV": -2.45, "lower_mark_eV": -5.0, "upper_mark_eV": -0.9}}, "states_at_the_fermi_level_per_eV_per_atom": 0.27, "mean_states_per_eV_per_atom_in_ranges_from_the_fermi_level": {"−1.5 to 0 eV": 0.71, "−0.3 to 0 eV": 0.2, "0 to 0.3 eV": 0.24, "0 to 1.5 eV": 0.33}, "shares_at_the_fermi_level_percent": {"U 5f": 73, "Te 5p": 19, "U 6d": 3, "Au 5d": 2, "the rest": 3}, "states_at_the_fermi_level_per_eV_per_atom_of_its_element": {"Au 5d": 0.025, "U 6d": 0.083, "U 5f": 1.77, "Te 5s": 0.003, "Te 5p": 0.11}}, "ground_state": {"method": "r²SCAN+rVV10", "program": "our DFT code", "energy_above_hull_meV_per_atom": 27, "magnetic_order": "antiferromagnetic"}, "notes_on_the_results": {"notes": ["Part of U 6d lies far down, among the s bands, which pull its lower mark down to −10.4 eV, and can pull its centre too, which comes out at −3.65 eV, so neither is given as a value.", "Within 1.5 eV of the Fermi level the density of states, per eV and atom and averaged over about 0.1 eV, is highest (1.11) at −1.10 eV. It stays above half of that from −2.83 to −0.48 eV, which reaches beyond those 1.5 eV. Within 1.5 eV of the Fermi level it is lowest (0.077) at +0.55 eV.", "The remaining notes are on the crystal's structure and ground state.", "The ground state's moments on uranium are the spins alone, without the orbital moments that spin–orbit coupling brings. The real moments on uranium, and their order, may be quite different, and in many such metals they vanish."]}, "run_times": {"this_property": ["Our DFT code, r²SCAN+rVV10 single point with density of states (18 atoms, 8×8×8 k-mesh, 15×15×15 k-mesh for the density of states, spin-polarised): 47 min on 16 vCPUs (Intel Xeon)."]}}